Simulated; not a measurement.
{"material": "amorphous Hf₅₂Ta₂₇Al₂₁ oxide", "family": "amorphous high-κ oxides", "design": {"base": "Hf", "second": "Ta", "second_percent": 27, "third": "Al", "third_percent": 21, "fourth": null, "fourth_percent": 0, "nitrogen": 0}, "nominal_atomic_percent": {"Al": 6.93, "Hf": 17.16, "O": 67.0, "Ta": 8.91}, "method": "One cell of this glass, which learned potentials quenched from the melt and DFT then relaxed. One cell's values scatter about the glass's. Springs kept the hot anions from pairing. So fast a quench leaves more disorder than a real glass has, and the composition may really crystallise or unmix. VASP then calculated the cells in r²SCAN+rVV10 at one k-point, without spin. A cell counts as relaxed if no force is over 0.15 eV/Å. A learned potential proposes how the ions follow a strain or a field, and directions in which it slides are pinned. That can leave one cell's modulus a fifth too high. The moduli are Voigt's averages, an upper bound. Neighbours are counted within 1.32 times the cation's usual distance to its three nearest anions, and their means are over the cations. The mean bond length averages each kind of bond's median. The formation energy is from the elements' crystals and molecules, whose runs had their own cutoff and k-meshes, with no correction. The electrons' responses are plain r²SCAN's. The spectrum is of independent electrons on a finer mesh, with the empty bands raised by HSE06's shift. Tauc's line is fitted where α is 30,000 to 200,000 per cm, and no gap is given where it ends well below the cells' lowest transitions. The index is at 633 nm, from ε∞ in a finite field, with that spectrum's dispersion.", "check_against_measurements": {"summary": "Against measurements on dense films and bulk glasses of oxides and oxynitrides, this method's mean error, and its root-mean-square error in a change, were: density 1% low and 5% (45 cases); Young's modulus 18% low and 21% (29 cases); index 1% high and 3% (34 cases); dielectric constant κ 3% low and 37% (76 cases); Tauc gap 13% low and 23% (31 cases, and 1 with no value). Over amorphous materials of all sorts, they were 1% high and 2% for 50 bond lengths, and 1% high and 13% for 53 coordination numbers. No formation energy or thermal conductivity was compared.", "properties": {"density": {"bar": "met", "least_change_taken_as_resolved": "12%"}, "Young's modulus": {"bar": "missed, with an error in a change of 21% (23% among films), against a bar of 11% and 64% for predicting no change", "least_change_taken_as_resolved": "26%"}, "refractive index": {"bar": "missed, with an error in a change of 4.1% among films, against a bar of 3.5% and 19% for predicting no change", "least_change_taken_as_resolved": "7%"}, "dielectric constant κ": {"bar": "missed, with an error in a change of 37% (45% among films), against a bar of 15% and 90% for predicting no change", "least_change_taken_as_resolved": "57%"}, "Tauc gap": {"bar": "missed, with an error in a change of 23%, against a bar of 9% and 39% for predicting no change", "least_change_taken_as_resolved": "26%"}, "mean bond length": {"bar": "missed, with an error in a change of 2.7% among films, against a bar of 2% and 22% for predicting no change", "least_change_taken_as_resolved": "4%"}, "mean coordination number": {"bar": "missed, with an error in a change of 13% (15% among films), against a bar of 10% and 69% for predicting no change", "least_change_taken_as_resolved": "17%"}}}, "atoms_in_the_cell": {"Al": 7, "Hf": 17, "O": 67, "Ta": 9}, "density_g_per_cm3": 8.298, "youngs_modulus_gpa": 122.387, "mean_coordination": 6.061, "mean_bond_length_angstrom": 2.043, "formation_energy_ev_per_atom": -3.416, "bulk_modulus_gpa": 129.877, "shear_modulus_gpa": 45.567, "failures": [], "structure_from_the_learned_potential": {"cubic_cell_side_angstrom": 10.627, "positions_angstrom": {"Al": [[8.151, 10.495, 7.479], [4.192, 9.657, 0.516], [1.614, 9.531, 7.397], [7.633, 9.323, 4.551], [0.416, 1.319, 7.612], [7.676, 6.083, 4.807], [7.852, 5.302, 1.372]], "Hf": [[5.108, 9.231, 8.004], [5.228, 6.164, 9.627], [10.5, 5.387, 9.775], [6.521, 2.506, 1.477], [0.837, 10.087, 10.621], [9.067, 2.397, 9.884], [5.959, 2.922, 4.849], [9.61, 7.316, 6.689], [2.252, 6.89, 8.368], [4.475, 5.156, 6.311], [4.392, 7.952, 4.825], [6.317, 7.612, 2.151], [1.304, 6.452, 3.98], [5.304, 1.775, 8.689], [8.228, 7.75, 9.804], [8.887, 1.498, 4.531], [2.668, 7.095, 0.917]], "O": [[1.826, 7.986, 2.694], [4.32, 4.184, 4.416], [9.828, 2.673, 3.14], [7.784, 6.275, 2.995], [4.548, 0.202, 1.783], [7.488, 8.882, 1.042], [4.653, 10.324, 9.626], [1.318, 4.117, 4.221], [4.593, 2.774, 2.414], [7.886, 2.764, 5.832], [1.604, 0.381, 6.422], [6.772, 6.428, 0.411], [6.441, 4.918, 5.354], [2.222, 0.745, 3.521], [8.339, 10.312, 3.186], [0.782, 8.022, 7.317], [10.546, 5.575, 2.623], [10.548, 3.663, 0.479], [8.011, 3.637, 0.66], [4.596, 8.133, 1.323], [7.14, 2.011, 3.473], [2.491, 9.208, 0.578], [1.006, 10.487, 8.708], [7.273, 2.57, 8.714], [3.992, 0.8, 7.385], [2.609, 5.671, 2.492], [4.52, 1.509, 4.686], [0.082, 9.846, 2.044], [9.155, 6.2, 0.409], [2.977, 6.449, 5.268], [10.46, 0.232, 4.545], [5.38, 2.282, 10.584], [0.978, 5.285, 7.901], [2.232, 1.137, 0.481], [3.132, 8.706, 7.605], [8.599, 8.83, 7.818], [7.992, 10.596, 5.703], [5.232, 7.128, 6.361], [3.692, 7.477, 9.731], [0.205, 8.193, 4.674], [4.294, 5.472, 0.699], [4.991, 6.509, 3.361], [4.956, 9.672, 5.905], [2.792, 3.845, 6.463], [10.106, 0.96, 0.377], [1.929, 4.952, 10.303], [6.143, 8.766, 3.796], [2.222, 3.205, 1.719], [5.54, 3.179, 6.917], [6.267, 7.905, 9.023], [2.768, 9.294, 4.772], [6.444, 5.221, 8.279], [0.062, 2.594, 6.327], [1.12, 7.222, 10.065], [8.545, 5.508, 6.341], [9.169, 4.086, 8.646], [9.356, 6.644, 8.585], [0.202, 5.876, 5.584], [3.821, 5.589, 8.159], [7.711, 1.027, 0.616], [9.328, 1.02, 8.11], [6.284, 4.475, 2.186], [8.164, 7.769, 5.215], [0.676, 2.484, 8.979], [9.591, 9.145, 10.46], [6.504, 0.116, 8.006], [3.441, 2.819, 9.143]], "Ta": [[7.589, 4.044, 7.395], [1.035, 4.197, 6.223], [0.979, 9.631, 3.749], [2.015, 3.046, 10.204], [8.809, 10.282, 1.323], [4.356, 4.803, 2.58], [3.222, 1.441, 2.133], [3.516, 0.339, 5.671], [0.472, 3.834, 2.48]]}}, "structure_relaxed_by_dft": {"cubic_cell_side_angstrom": 10.583, "positions_angstrom": {"Al": [[8.13, 10.434, 7.459], [4.378, 9.58, 0.598], [1.521, 9.523, 7.359], [7.693, 9.248, 4.533], [0.385, 1.363, 7.548], [7.673, 5.98, 4.833], [7.829, 5.204, 1.393]], "Hf": [[5.078, 9.153, 8.01], [5.159, 6.138, 9.589], [10.314, 5.231, 9.681], [6.477, 2.406, 1.567], [0.866, 9.874, 10.534], [8.961, 2.279, 9.936], [5.853, 2.905, 4.79], [9.545, 7.207, 6.73], [2.153, 6.935, 8.417], [4.438, 5.133, 6.34], [4.371, 7.922, 4.792], [6.297, 7.438, 2.214], [1.291, 6.473, 3.957], [5.26, 1.688, 8.823], [8.142, 7.68, 9.82], [8.937, 1.553, 4.548], [2.701, 7.158, 0.944]], "O": [[1.913, 7.987, 2.675], [4.228, 4.227, 4.431], [9.852, 2.679, 3.077], [7.758, 6.106, 3.025], [4.779, 0.166, 1.854], [7.43, 8.768, 1.09], [4.807, 10.269, 9.676], [1.338, 4.047, 4.228], [4.634, 2.65, 2.655], [7.772, 2.694, 5.847], [1.579, 0.415, 6.383], [6.745, 6.319, 0.412], [6.393, 4.867, 5.35], [2.176, 0.75, 3.013], [8.345, 10.239, 3.168], [0.719, 8.007, 7.304], [10.501, 5.481, 2.594], [0.047, 3.536, 0.389], [8.01, 3.539, 0.76], [4.622, 8.034, 1.346], [7.149, 1.992, 3.483], [2.639, 9.425, 0.714], [0.921, 10.498, 8.656], [7.112, 2.569, 8.831], [3.921, 0.761, 7.58], [2.502, 5.647, 2.457], [4.376, 1.561, 4.862], [0.055, 9.666, 1.952], [9.132, 6.125, 0.446], [2.914, 6.498, 5.249], [10.515, 0.313, 4.413], [5.073, 2.133, 0.209], [0.803, 5.406, 7.816], [2.264, 1.347, 0.161], [3.065, 8.74, 7.557], [8.552, 8.761, 7.791], [8.096, 10.525, 5.678], [5.2, 7.097, 6.343], [3.72, 7.567, 9.681], [0.285, 8.227, 4.615], [4.213, 5.49, 0.696], [4.879, 6.444, 3.337], [4.984, 9.624, 5.944], [2.677, 3.907, 6.495], [10.084, 0.867, 0.341], [1.818, 5.224, 10.144], [6.184, 8.649, 3.821], [2.515, 3.35, 1.594], [5.485, 3.141, 6.872], [6.245, 7.832, 9.001], [2.832, 9.392, 4.665], [6.286, 5.182, 8.178], [10.496, 2.528, 6.153], [1.179, 7.686, 10.104], [8.502, 5.372, 6.373], [9.086, 3.931, 8.638], [9.186, 6.53, 8.59], [0.124, 5.833, 5.477], [3.709, 5.691, 8.12], [7.645, 0.989, 0.573], [9.258, 1.069, 8.116], [6.159, 4.406, 2.127], [8.19, 7.664, 5.2], [0.96, 2.676, 8.625], [9.474, 9.09, 10.361], [6.478, 0.103, 7.949], [3.688, 3.161, 9.075]], "Ta": [[7.448, 3.945, 7.363], [0.916, 4.176, 6.206], [1.056, 9.654, 3.629], [2.145, 3.216, 10.0], [8.773, 10.176, 1.299], [4.212, 4.66, 2.537], [3.363, 1.404, 1.781], [3.53, 0.308, 5.827], [0.607, 3.805, 2.452]]}}, "run_times": ["melt and quench on the learned potential PET-MAD-S 1.6 (with VASP's single points, to correct its pressure), 6 runs (100 to 103 atoms): 6,365 to 7,003 s each on 4 vCPUs (AMD EPYC).", "r²SCAN+rVV10 relaxation in VASP, 6 runs (100 to 103 atoms): 386 to 1,543 s each on 16 vCPUs (AMD EPYC, Intel Xeon).", "r²SCAN response to a field in VASP, 4 runs (100 to 103 atoms): 962 to 2,536 s each on 16 vCPUs (AMD EPYC, Intel Xeon).", "r²SCAN+rVV10 force constants in VASP, 4 runs (100 to 103 atoms): 822 to 907 s each on 16 vCPUs (AMD EPYC).", "r²SCAN+rVV10 elastic constants in VASP, 6 runs (100 to 103 atoms): 959 to 1,941 s each on 16 vCPUs (AMD EPYC, Intel Xeon).", "HSE06 levels in VASP, 4 runs (100 to 103 atoms): 135 to 316 s each on 16 vCPUs (AMD EPYC, Intel Xeon).", "r²SCAN optical spectrum in VASP, 4 runs (100 to 103 atoms): 510 to 762 s each on 16 vCPUs (AMD EPYC, Intel Xeon)."]}